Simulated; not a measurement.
{"material": "amorphous SiO₂/largely crystalline HfO₂ with an oxide layer of Tc", "family": "dipole layers between amorphous silica and largely crystalline hafnia", "design": {"dopant": "Tc", "codopant": null, "share": 50}, "added_cations_1e14_per_cm2": {"Tc": 7.26}, "method": "Learned potentials made this structure. NEP89 quenched the two films, and PET-MAD relaxed them, and then, with every mass set to 25 u, melted the middle of the stack at 5000 K, held it at 3200 K for 4.5 ps, cooled it to 1400 K in 9 ps and then to 100 K, and relaxed it. r²SCAN at 500 eV (PAW, Γ point, dipole correction) then relaxed it for up to 12 steps, towards 0.12 eV/Å. Atoms tagged 0 stayed where the potentials put them, and those tagged 2 moved as one body. The undoped stacks' and crystalline oxides' values were calculated beforehand in the DFT code, with the same PAW files. A threshold shift is the vacuum step of a blank, which is the same stack with a layer of HfO₂, less this stack's. In trials with Tc alone, no chain of bonds joined the silica to the hafnia in 8 of 11 cells. The shift of such a cell is that of two separate faces with the oxide between them, and not of a bonded gate stack.", "check_against_measurements": "This method missed its check: for six elements, differences between mean shifts were 0.32 V off, where 0.25 was allowed and predicting no change gives 0.44. That supports a large change's direction, and not its size. The other quantities are unchecked. No measured shift was compared for Tc.", "limits": "There is no silicon channel, gate metal or fixed charge, and the layer was put at the interface by hand. The potentials have no explicit long-range electrostatics. PET-MAD's energies favour large dipoles more than r²SCAN's do, so it probably exaggerates differences between layers. The slab's free faces can set its gap. The melt's height is fixed by an assumed volume for each oxide, which the added thickness mostly repeats.", "note": "This is one small glass. Its step scatters from glass to glass by 0.6 to 1.2 V, depending on the layer, so only the mean of many is a prediction. A state's shares are as the DFT code divides it among the atoms, and another division would give other shares.", "zero_of_the_shifts": "The blank only adds HfO₂ to HfO₂, which should shift nothing, yet its vacuum step lies 0.26 ± 0.05 V from that of the stack with no layer, for an unknown cause. So the zero of these shifts is unsure by about that much, and those from the blank were mostly more negative than the measured ones.", "left_out_of_the_mean_because": "the gap was under 0.2 eV", "r2SCAN": {"vacuum_step_hafnia_less_silica_eV": -0.045, "slab_gap_eV": 0.004, "highest_filled_state_shares": {"Si": 0.03, "O": 0.41, "Hf": 0.0, "Tc": 0.57}, "lowest_empty_state_shares": {"Si": 0.0, "O": 0.95, "Hf": 0.04, "Tc": 0.01}, "threshold_shift_V": -2.037, "largest_force_left_eV_per_angstrom": 0.3, "dopants": {"Tc": {"effective_coordination_number": 3.9, "oxygen_bond_angstrom": 1.725, "share_of_its_oxygens_on_Si": 0.3, "share_of_its_oxygens_on_Hf": 0.15}}, "Si_O_Si_bridges": 43, "oxygens_on_one_Si": 10, "O_O_bonds": 0}, "structure_from_the_learned_potentials": {"cell_angstrom": [10.5, 10.5, 32.0], "elements": "Si Si Si O O Si O Si O O O O O Si O Si O Si O O O Si O O Si O O O O O Si Si Si O Si Si O Si O O O O Si O Si O O O O O Si Si O O O Si Si O O O Si O O Si O O O O O O O O Hf O O O Hf O O O O O O O O O O O Hf Hf O O O O Hf O Hf Hf Hf Hf Hf O O O O Hf O Hf O Hf Hf O O O O Hf O O Hf O Hf Hf Hf O O Hf Hf O Hf Hf O O O O Hf O O O O O O O O O O Tc O O O O O O O O O Tc Tc O O O O Tc O O O O O Tc O O O Tc O O O O O Tc O Tc", "tags": "100000100111101010100010000011111100110000011010001111111110111101101000122212212212222111111221112121211212122211211122211221112212212111221221111111111111111111111111111111111111", "positions_angstrom": [[6.904, 6.24, 11.112], [4.351, 6.326, 8.664], [2.448, 8.462, 7.815], [2.838, 4.144, 5.975], [7.627, 9.33, 5.117], [5.653, 1.527, 7.564], [5.239, 0.671, 8.862], [7.677, 0.293, 5.812], [6.146, 0.677, 6.245], [1.714, 9.741, 18.988], [7.794, 5.866, 12.401], [3.861, 6.671, 10.185], [5.841, 9.153, 16.827], [7.079, 5.138, 5.917], [9.367, 8.238, 13.139], [1.261, 4.443, 6.225], [2.021, 3.578, 10.178], [0.442, 7.311, 6.166], [4.272, 9.341, 10.592], [1.574, 8.473, 6.432], [0.241, 3.421, 5.424], [9.214, 2.897, 5.74], [5.929, 4.976, 10.782], [8.537, 1.519, 5.081], [8.112, 7.9, 5.747], [5.745, 7.101, 8.506], [7.882, 7.853, 7.368], [10.353, 6.924, 7.617], [4.452, 2.853, 11.332], [0.251, 10.21, 12.011], [0.256, 7.304, 9.237], [10.428, 8.602, 11.915], [10.054, 2.64, 14.987], [9.81, 3.744, 9.929], [7.291, 6.694, 8.357], [4.309, 4.074, 6.654], [7.351, 2.823, 10.932], [8.933, 2.551, 10.619], [3.362, 9.729, 8.163], [4.557, 2.524, 6.966], [8.149, 4.062, 5.356], [8.451, 0.153, 7.23], [8.473, 1.536, 8.098], [9.92, 8.102, 10.441], [3.945, 10.449, 9.469], [7.405, 5.312, 7.509], [1.454, 8.374, 9.078], [3.285, 7.091, 7.729], [7.002, 2.208, 8.168], [9.685, 7.836, 5.313], [4.441, 7.837, 11.168], [5.968, 3.518, 11.516], [7.892, 6.495, 9.834], [8.702, 3.283, 14.37], [5.717, 1.37, 16.446], [9.733, 7.352, 14.469], [2.874, 2.42, 10.962], [8.998, 1.291, 9.593], [3.291, 7.375, 15.092], [4.376, 4.826, 8.088], [0.441, 1.229, 12.538], [6.025, 7.554, 11.396], [0.811, 7.553, 14.774], [0.758, 4.349, 9.453], [0.984, 4.418, 7.845], [2.969, 1.1, 10.029], [9.359, 5.785, 14.326], [9.368, 2.627, 7.338], [0.708, 5.903, 9.902], [7.318, 6.586, 5.183], [1.026, 5.926, 5.587], [5.529, 4.662, 5.728], [3.98, 8.147, 21.589], [3.842, 6.385, 25.097], [6.33, 1.138, 26.856], [3.842, 9.884, 25.098], [6.63, 2.888, 22.734], [6.372, 6.385, 24.899], [1.125, 6.381, 24.92], [8.067, 6.345, 21.211], [6.329, 4.636, 26.853], [3.53, 1.131, 26.916], [5.23, 1.145, 23.25], [8.769, 8.132, 26.919], [1.084, 4.631, 26.876], [6.33, 8.141, 26.849], [9.099, 2.878, 25.104], [2.825, 9.893, 21.313], [6.653, 9.884, 22.729], [1.39, 9.877, 22.779], [2.791, 6.412, 21.25], [3.801, 0.983, 19.297], [4.024, 4.959, 19.358], [6.371, 9.892, 24.895], [2.381, 6.382, 26.499], [7.922, 0.084, 17.36], [1.392, 6.39, 22.751], [9.238, 1.141, 21.565], [10.217, 1.129, 25.399], [9.231, 8.133, 21.546], [7.622, 9.883, 26.484], [8.08, 9.885, 21.2], [1.126, 9.883, 24.918], [7.76, 4.63, 23.073], [2.492, 4.635, 23.0], [2.381, 2.88, 26.499], [8.072, 2.919, 21.213], [10.214, 4.629, 25.402], [10.446, 8.119, 23.231], [7.622, 6.382, 26.486], [2.381, 9.882, 26.5], [9.099, 9.88, 25.102], [5.239, 8.15, 23.246], [5.221, 4.611, 23.229], [6.374, 2.881, 24.896], [1.402, 2.885, 22.755], [5.166, 10.137, 14.369], [0.015, 10.048, 17.053], [7.622, 2.879, 26.485], [3.529, 8.132, 26.915], [4.96, 4.634, 25.38], [6.644, 6.379, 22.752], [9.224, 4.634, 21.672], [1.126, 2.876, 24.917], [3.845, 2.883, 25.1], [3.969, 4.627, 21.536], [3.977, 1.143, 21.616], [2.198, 6.592, 17.924], [4.96, 8.136, 25.378], [4.962, 1.134, 25.379], [2.5, 1.14, 23.061], [1.085, 8.133, 26.876], [8.768, 4.629, 26.917], [7.768, 8.129, 22.978], [10.215, 8.132, 25.401], [7.756, 1.139, 22.985], [10.457, 1.133, 23.232], [0.031, 9.866, 21.309], [1.086, 1.134, 26.876], [8.772, 1.128, 26.918], [5.268, 6.384, 21.349], [9.099, 6.381, 25.107], [3.528, 4.633, 26.914], [5.264, 2.871, 21.282], [7.373, 6.484, 17.846], [7.706, 4.83, 13.966], [9.743, 2.138, 11.939], [1.899, 1.915, 12.203], [3.243, 4.277, 16.518], [9.946, 5.802, 17.658], [8.983, 7.845, 15.881], [1.544, 1.747, 17.902], [5.28, 9.907, 21.298], [3.132, 4.665, 13.803], [9.587, 1.074, 19.25], [8.9, 7.106, 17.604], [2.4, 8.078, 13.859], [0.018, 2.924, 21.304], [0.012, 6.357, 21.282], [9.236, 8.124, 18.947], [0.137, 1.38, 14.148], [9.44, 0.724, 17.584], [6.782, 5.44, 15.172], [3.768, 7.752, 12.625], [2.802, 2.858, 21.24], [10.466, 4.64, 23.278], [2.407, 9.731, 14.078], [3.778, 6.472, 18.505], [6.348, 3.755, 13.082], [1.291, 7.794, 12.288], [0.778, 3.7, 15.154], [2.633, 3.684, 15.079], [4.801, 6.482, 17.178], [2.493, 8.13, 23.056], [4.119, 7.951, 19.395], [9.589, 2.181, 16.488], [3.274, 10.3, 16.671], [5.038, 10.388, 16.027], [3.239, 2.126, 14.874], [2.575, 0.447, 18.235]]}, "structure_after_r2SCAN": {"cell_angstrom": [10.5, 10.5, 32.0], "elements": "Si Si Si O O Si O Si O O O O O Si O Si O Si O O O Si O O Si O O O O O Si Si Si O Si Si O Si O O O O Si O Si O O O O O Si Si O O O Si Si O O O Si O O Si O O O O O O O O Hf O O O Hf O O O O O O O O O O O Hf Hf O O O O Hf O Hf Hf Hf Hf Hf O O O O Hf O Hf O Hf Hf O O O O Hf O O Hf O Hf Hf Hf O O Hf Hf O Hf Hf O O O O Hf O O O O O O O O O O Tc O O O O O O O O O Tc Tc O O O O Tc O O O O O Tc O O O Tc O O O O O Tc O Tc", "tags": "100000100111101010100010000011111100110000011010001111111110111101101000122212212212222111111221112121211212122211211122211221112212212111221221111111111111111111111111111111111111", "positions_angstrom": [[6.985, 6.227, 11.106], [4.351, 6.326, 8.664], [2.448, 8.462, 7.815], [2.838, 4.144, 5.975], [7.627, 9.33, 5.117], [5.653, 1.527, 7.564], [5.273, 0.641, 8.848], [7.677, 0.293, 5.812], [6.146, 0.677, 6.245], [2.782, 10.054, 18.416], [7.851, 5.862, 12.414], [3.896, 6.665, 10.2], [6.934, 9.291, 15.281], [7.079, 5.138, 5.917], [9.618, 8.202, 13.178], [1.261, 4.443, 6.225], [2.056, 3.573, 10.147], [0.442, 7.311, 6.166], [4.302, 9.33, 10.574], [1.574, 8.473, 6.432], [0.241, 3.421, 5.424], [9.214, 2.897, 5.74], [5.998, 4.972, 10.769], [8.537, 1.519, 5.081], [8.112, 7.9, 5.747], [5.745, 7.101, 8.506], [7.882, 7.853, 7.368], [10.353, 6.924, 7.617], [4.503, 2.863, 11.275], [0.377, 10.192, 11.949], [0.272, 7.288, 9.238], [10.604, 8.577, 11.9], [10.2, 2.712, 14.796], [9.836, 3.74, 9.92], [7.291, 6.694, 8.357], [4.309, 4.074, 6.654], [7.405, 2.811, 10.937], [8.978, 2.533, 10.605], [3.362, 9.729, 8.163], [4.557, 2.524, 6.966], [8.149, 4.062, 5.356], [8.451, 0.153, 7.23], [8.473, 1.536, 8.098], [9.974, 8.071, 10.473], [3.972, 10.437, 9.458], [7.405, 5.312, 7.509], [1.46, 8.367, 9.075], [3.285, 7.091, 7.729], [7.002, 2.208, 8.168], [9.685, 7.836, 5.313], [4.531, 7.836, 11.144], [6.017, 3.51, 11.498], [7.948, 6.472, 9.807], [8.828, 3.286, 14.163], [6.888, 1.518, 15.303], [9.949, 7.27, 14.471], [2.933, 2.427, 10.919], [9.02, 1.277, 9.577], [3.468, 7.308, 15.108], [4.376, 4.826, 8.088], [0.544, 1.204, 12.474], [6.121, 7.566, 11.322], [1.056, 7.097, 14.598], [0.782, 4.341, 9.449], [0.984, 4.418, 7.845], [3.009, 1.106, 9.99], [9.269, 5.819, 14.496], [9.368, 2.627, 7.338], [0.744, 5.893, 9.899], [7.318, 6.586, 5.183], [1.026, 5.926, 5.587], [5.529, 4.662, 5.728], [5.115, 8.579, 21.184], [5.006, 6.8, 24.705], [7.493, 1.553, 26.464], [5.006, 10.299, 24.707], [7.759, 3.302, 22.359], [7.535, 6.8, 24.508], [2.288, 6.796, 24.528], [9.18, 6.742, 20.802], [7.492, 5.051, 26.462], [4.693, 1.546, 26.525], [6.375, 1.562, 22.831], [9.933, 8.548, 26.528], [2.247, 5.046, 26.485], [7.493, 8.556, 26.458], [10.262, 3.293, 24.713], [3.926, 10.315, 20.879], [7.777, 10.299, 22.358], [2.53, 10.291, 22.395], [3.901, 6.828, 20.811], [4.773, 1.411, 18.816], [5.07, 5.359, 18.958], [7.535, 10.307, 24.504], [3.544, 6.797, 26.108], [8.465, 0.185, 17.638], [2.532, 6.807, 22.371], [10.36, 1.553, 21.228], [11.38, 1.544, 25.008], [10.361, 8.548, 21.183], [8.786, 10.298, 26.092], [9.188, 10.309, 20.826], [2.289, 10.298, 24.527], [8.918, 5.042, 22.682], [3.657, 5.056, 22.593], [3.544, 3.295, 26.108], [9.188, 3.323, 20.825], [11.377, 5.044, 25.01], [11.621, 8.534, 22.834], [8.785, 6.797, 26.095], [3.544, 10.297, 26.108], [10.262, 10.296, 24.711], [6.399, 8.567, 22.834], [6.383, 5.025, 22.814], [7.537, 3.296, 24.505], [2.546, 3.302, 22.381], [5.459, 10.629, 13.412], [0.524, 10.313, 16.779], [8.785, 3.294, 26.094], [4.693, 8.547, 26.524], [6.124, 5.049, 24.989], [7.774, 6.789, 22.374], [10.358, 5.037, 21.282], [2.29, 3.291, 24.526], [5.008, 3.298, 24.709], [5.107, 5.03, 21.129], [5.096, 1.549, 21.204], [2.969, 6.976, 17.932], [6.123, 8.551, 24.986], [6.125, 1.549, 24.988], [3.662, 1.555, 22.661], [2.248, 8.548, 26.485], [9.931, 5.044, 26.526], [8.917, 8.536, 22.593], [11.378, 8.547, 25.01], [8.9, 1.557, 22.632], [11.632, 1.547, 22.845], [1.145, 10.279, 20.92], [2.249, 1.549, 26.485], [9.935, 1.544, 26.527], [6.389, 6.8, 20.94], [10.263, 6.796, 24.716], [4.692, 5.048, 26.523], [6.392, 3.283, 20.865], [7.868, 7.076, 18.037], [7.725, 4.798, 13.975], [9.837, 2.093, 11.878], [1.99, 1.92, 12.173], [3.272, 4.742, 16.131], [10.277, 5.887, 17.763], [9.535, 7.971, 15.922], [2.592, 1.957, 17.207], [6.399, 10.326, 20.89], [3.137, 5.004, 13.41], [10.554, 1.463, 18.973], [9.466, 7.35, 17.669], [2.572, 7.94, 13.848], [1.144, 3.321, 20.916], [1.129, 6.774, 20.897], [10.155, 8.452, 18.796], [0.243, 1.368, 14.076], [9.967, 0.91, 17.467], [6.756, 5.209, 15.218], [3.987, 7.778, 12.664], [3.921, 3.274, 20.826], [11.634, 5.051, 22.869], [2.407, 9.564, 14.18], [4.622, 6.901, 18.238], [6.369, 3.733, 13.069], [1.51, 7.836, 12.197], [0.922, 3.786, 14.789], [2.764, 4.008, 14.724], [5.385, 6.958, 16.747], [3.656, 8.544, 22.646], [5.137, 8.399, 19.015], [9.85, 2.348, 16.348], [4.531, 10.569, 16.203], [5.972, 10.636, 15.015], [3.595, 2.555, 14.562], [3.666, 0.756, 17.696]]}, "run_times": ["melt and quench of 2 cells with the learned potential PET-MAD, 64 runs (180 atoms): 2,883 to 8,793 s each on 4 vCPUs (AMD EPYC, Intel Xeon).", "r²SCAN relaxation, 114 runs (180 atoms): 167 to 1,161 s each on 16 vCPUs (AMD EPYC, Intel Xeon).", "HSE06 single point, 4 runs (180 atoms): 916 to 1,909 s each on 16 vCPUs (AMD EPYC, Intel Xeon).", "r²SCAN relaxation (180 atoms): 895 s on 16 vCPUs (AMD EPYC)."]}